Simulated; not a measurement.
{"formula": "BaMgF4", "space_group": "Cmc2_1", "property": "doping limits", "method": {"name": "r²SCAN supercells of the charged native defects, at one k-point, corrected for their size, and set against HSE06's band edges", "program": "VASP 6.6.1, with our DFT code for the band edges and the permittivity, and pydefect 0.10.1 for the correction", "known_error": "Where two crystals' limits differed by 0.75 eV or more, the one with the lower value had reached the higher measured carrier density in 26 of 26 p-type pairs, mostly against three oxides, and 36 of 47 n-type ones, and in wide gaps the limits can be too hopeful by 0.7 eV or more."}, "notes": ["The limits are from vacancies of Ba, Mg and F; interstitial Ba, Mg and F; the antisites F on Ba, F on Mg, Ba on F and Mg on F. Of the sites of F, only three were calculated. Net charges are in brackets, with any spin. With its electrons paired, each is taken at its usual charges, or, if it has none, at growing charges of both signs, up to one that is too great for it, and beyond 4 only as far as its ions' full charges lead. Unpaired electrons are tried where one of those states has a level for them. A listed state needn't be the defect's stable one anywhere in the gap, and at a high charge may include carriers that the host traps beside it. The supercell has 48 atoms, and its images lie 9.5 Å apart. There, at one mean-value k-point, away from Γ, VASP relaxed 95 defect structures with PBEsol, and then, with r²SCAN, each defect's best at each charge that it held. A relaxation stops, often at its first step in the second functional, once it is predicted to gain under 4 meV more in the first or 8 meV in the second, and that gain is counted. One that runs out of steps may have up to 50 meV left. The size correction (after Kumagai and Oba) uses a static permittivity of 8.0 to 15.4 by axis.", "A limit is the Fermi level at which the first of these native defects costs nothing, and says nothing of whether a dopant dissolves or is shallow. The growth may be as rich in F as the element is at 0 K, and isn't limited by the hot gas.", "The remaining notes are on the crystal's structure and ground state.", "The gap of a halide in r²SCAN is typically 25 to 35% too narrow, by our tests."], "caution": "Some of these results are doubtful; see the notes after them.", "structure": {"cell": {"a": 4.124, "b": 14.477, "c": 5.819}, "sites": [["Ba", "4a", 0, 0.148, 0], ["Mg", "4a", 0, 0.4141, 0.0366], ["F", "4a", 0, 0.079, 0.5453], ["F", "4a", 0, 0.3039, 0.2337], ["F", "4a", 0, 0.333, 0.772], ["F", "4a", 0, 0.4753, 0.3462]], "relaxed_in": "r²SCAN", "starting_structure": "a measured one from the Crystallography Open Database"}, "values": {"host_band_gap_eV": 9.31, "p_type_limit_above_valence_band_eV": null, "n_type_limit_below_conduction_band_eV": 0.85, "growth_for_these_limits": "the best for each doping", "are_only_lower_bounds": true}, "ground_state": {"method": "r²SCAN", "program": "our DFT code", "energy_above_hull_meV_per_atom": 4, "magnetic_order": "none"}, "notes_on_the_results": {"notes": ["Aligned by the mean electrostatic potential, HSE06's valence-band top lies 1.07 eV below r²SCAN's, and its conduction-band bottom 0.29 eV above r²SCAN's, whose gap is 7.95 eV with the supercell's settings. The chemical potentials are bounded by the crystal's competing phases, calculated in our DFT code with r²SCAN at 0 K. Any lower form of its own formula is ignored. These energies put the crystal 4 meV per atom above its competing phases of other formulas, which is within the functional's error, so it is taken as level with them, which narrows the chemical potentials' range or fixes them.", "p-type limit: not settled, since the whole cell rearranged around F on Mg (3+) and one form of Mg on F (3+), which might pin first. The structures that did settle put it at 0.75 eV or more, counted from the valence-band top into the gap. With the Fermi level at that value, the F vacancy (+) costs nothing. This is with chemical potentials, counted from the elements at 0 K, of −12.51 eV for Ba, −11.54 eV for Mg and −0.02 eV for F, in equilibrium with solid BaF₂ from the Materials Project, solid Ba₂Mg₃F₁₀ from the Materials Project and solid BaF₄ from OQMD. The limit depends on how stable solid BaF₄ really is, for which only a predicted structure was used.", "In that growth, with the Fermi level at the valence-band top, the formation energies, in the order in which the donors would pin it, are −0.75 eV for the F vacancy (+), −1.18 eV for interstitial Mg (2+), −0.51 eV for interstitial F (+), −0.89 eV for Mg on F (3+), 0.10 eV for F on Mg (+, spin 1), 2.31 eV for Ba on F (3+), 5.75 eV for Mg on F (2+, spin 1/2), 8.49 eV for Ba on F (2+, spin 1/2), 12.82 eV for Mg on F (+) and 15.69 eV for Ba on F (+). For interstitial Ba (2+), interstitial Ba (+) and a lower form of Ba on F (3+) there is only a rough estimate from PBEsol, by which each would pin the Fermi level later. Around the F vacancy (+), one F atom nearby moves 2.0 Å, to lie between two empty sites, and then has 2 Mg at 1.94 to 2.03 Å and 1 Ba at 2.80 Å, while one other F atom moves 1.4 Å towards the site.", "n-type limit: 0.85 eV, counted from the conduction-band bottom into the gap. With the Fermi level there, the Mg vacancy (2−) costs nothing. This is with chemical potentials, counted from the elements at 0 K, of −0.98 eV for Ba, 0.00 eV for Mg and −5.79 eV for F, in equilibrium with elemental Mg, solid BaF₂ from the Materials Project and solid Ba₂Mg₃F₁₀ from the Materials Project.", "In that growth, with the Fermi level at the conduction-band bottom, the formation energies, in the order in which the acceptors would pin it, are −1.70 eV for the Mg vacancy (2−), −1.50 eV for the Ba vacancy (2−), −1.57 eV for F on Mg (3−), −1.48 eV for F on Ba (3−), −0.31 eV for interstitial F (−), −0.24 eV for the F vacancy (−), 3.91 eV for Mg on F (3−), 3.82 eV for Mg on F (2−, spin 1/2), 4.50 eV for F on Mg (2−, spin 1/2), 7.03 eV for Ba on F (3−), 4.84 eV for F on Ba (2−, spin 1/2), 4.82 eV for Mg on F (−), 6.77 eV for the Mg vacancy (−, spin 1/2), 7.04 eV for the Ba vacancy (−, spin 1/2), 7.50 eV for Ba on F (−), 11.40 eV for F on Mg (−) and 11.62 eV for F on Ba (−). Where a defect costs more at a greater charge, by these energies it never takes that charge with the Fermi level in the gap. For a lower form of Ba on F (−), a lower form of Ba on F (3−), Ba on F (2−), Ba on F (4−), a lower form of Mg on F (−), a lower form of Mg on F (3−) and a lower form of Mg on F (2−, spin 1/2) there is only a rough estimate from PBEsol, by which each would pin the Fermi level later. Around the Mg vacancy (2−), its 6 nearest F (at first 1.94 to 2.07 Å away) move by 0.1 to 0.6 Å outwards.", "HSE06 often falls short in a gap this wide. DD-RSH-CAM, a hybrid whose exact exchange follows the crystal's screening in r²SCAN, puts the band edges 13.2 eV apart, by our DFT code and without spin–orbit coupling. With its edges in place of HSE06's, the same defects would give an n-type limit of 1.84 eV. That can't be trusted across so large a difference, but the limits from HSE06 are probably too hopeful.", "The F vacancy (2+), interstitial F (2+), F on Ba (+), F on Ba (3+), F on Ba (2+), F on Mg (2+) and Ba on F (4+) are left out, since each doesn't hold that charge here, and takes electrons from the valence band or from distant atoms. Whether a defect holds a charge was tested only in PBEsol or r²SCAN, so a state that is left out might be held with the Fermi level between r²SCAN's band edge and HSE06's. A hole or an electron in a wide orbital that is made of a band's own states is taken to move with that band's edge from r²SCAN to HSE06. The formation energies above include that change, which is 1.07 eV for the Ba vacancy (−, spin 1/2) and 1.07 eV for the Mg vacancy (−, spin 1/2)."]}, "run_times": {"this_property": ["Our DFT code, r²SCAN single point (12 atoms, 48 k-points): 9 s on 4 vCPUs (AMD EPYC).", "Our DFT code, HSE06 single point with band energies (12 atoms, 36 k-points, bands at 3 k-points): 46 s on 16 vCPUs (AMD EPYC).", "Our DFT code, r²SCAN single point with band energies (12 atoms, 135 k-points, bands at 4 k-points): 18 s on 4 vCPUs (AMD EPYC).", "Our DFT code, r²SCAN DFPT Γ-point phonons, permittivity and Born charges with their ground state (12 atoms, 48 k-points, further k-points of its own for the field's response): 18 s on 16 vCPUs (AMD EPYC).", "pydefect, finite-size charge corrections, 126 runs: 2 to 3 s each on 4 vCPUs, summing to 5.5 min.", "Our DFT code, r²SCAN DFPT permittivity and Born charges with their ground state (12 atoms, 48 k-points, further k-points of its own for the field's response): 16 s on 4 vCPUs (Intel Xeon 6975P-C).", "Our DFT code, RPA@r²SCAN dielectric matrix at one q-point with its ground state (12 atoms, 6 k-points, 725 empty bands, 150 eV screening cutoff): 21 s on 16 vCPUs (AMD EPYC).", "Our DFT code, DD-RSH-CAM single point (12 atoms, 36 k-points): 37 s on 16 vCPUs (AMD EPYC).", "Our DFT code, DD-RSH-CAM's screened stand-in single point with band energies (12 atoms, 36 k-points, bands at 3 k-points): 48 s on 16 vCPUs (AMD EPYC).", "Its runs, timed or not, include those on the perfect crystal, and any on an element, but not those behind its hull of competing phases."]}}